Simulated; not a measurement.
{"step": "TiCl4* + Al* → TiCl3* + AlCl*", "face": "γ-TiAl(110)", "about": "Part of a network of reactions for the thermal atomic layer deposition of TiAl on itself. The slab was cut from the crystal at rev-vdW-DF2's lattice (a = 2.808, c = 4.064 Å), and is 8.4 Å thick, with its lowest 57% of atoms held and Al outermost. Its indices are those of the usual four-atom cell, whose a is √2 times that one. In rev-vdW-DF2 it had the lowest surface energy, by only 1 to 3%, of 8 endings of 5 low-index faces that aren't polar, each in its smallest cell, at chemical potentials midway between those of the film's equilibria with its two neighbouring solids. In rev-vdW-DF2's tests of this slab with Cl, CO and an adatom, a finer k-mesh than the energies' moved an energy of adsorption by up to 0.02 eV (1.3%), a wider cell (where the site was the same) by 0.02 eV (1.4%), and more held layers by 0.09 eV (6.0%), where the percentages are of those energies' mean size. The film is taken to be this form of the crystal, though it may grow in another, or be amorphous. The clean slab has no moment in rev-vdW-DF2, but r²SCAN+rVV10 has a magnetic state that is 5 meV an atom lower, which isn't used.", "method": "Plane-wave PAW DFT in our DFT code. rev-vdW-DF2 made the structures and vibrations, from starts that learned potentials proposed, and r²SCAN+rVV10, optB88-vdW and RPBE are single points on those structures. optB88-vdW is close kin to rev-vdW-DF2, so their agreement shows little, and RPBE has no dispersion, so it binds large fragments too weakly. A star marks what is adsorbed. Each fragment is alone in its cell on a clean face, where a film that grows is crowded and rough. Energies are electronic, with no zero-point energy unless they say so. The slab is Al48Ti36, with its lowest 48 atoms held, in a cell of 1.37 nm² by 25 Å, with a dipole correction. Its k-mesh is 2×2 shifted for structures and 3×3 for energies, which are extrapolated from a Gaussian smearing of 0.2 eV. Each energy had a search for lower electronic states. rev-vdW-DF2's also tested for a magnet, and the other methods have spin only where it found one. Wavenumbers are with the slab held still, so by the reduced mass the stretch of a bond to one of its atoms is too low, by up to about half where that atom is much the lighter. Reactants and products are each at their lowest found, and apart, from runs that aren't among those timed here. For a metal complex that any cycle doses, a whole silane, H2, O2, O3 and N2O, that is only among the forms in which it lands from the gas. Atoms count as bonded within 1.22 times the sum of their covalent radii plus 0.1 Å, and hollows of different stacking aren't told apart.", "search": "The learned potential PET-MAD began 18 scans and 40 guesses with the bonds half made, and refined the lowest, which it also tried at 24 other places. Another learned potential climbed from 32 copies of the lowest tops. DFT tried 2 of the lowest paths, and a lower one may exist. Moves between sites and conformers are taken to be faster than the step. One calculator jumped between all these structures, which is the likely cause of any warning on its trajectory's energy.", "known_errors": ["Against 15 barriers of small molecules on Ru, Rh, Ir and NiAl, derived from measurements (three are those of functionals that match molecular beams, one of them RPBE), the mean absolute error was 0.41 eV (46% of the mean size) in rev-vdW-DF2, 0.50 (55%) in r²SCAN+rVV10, 0.35 (39%) in optB88-vdW and 0.16 (18%) in RPBE. On average rev-vdW-DF2 put the 7 from the gas 0.56 eV (77%) too low, the 5 splittings on the surface 0.29 eV (31%) too low and the 3 recombinations 0.28 eV (22%) too high. In rev-vdW-DF2, 29 differences between them of over 0.2 eV (0.87 on average) were 58% off, and 86% had the right sign. So rev-vdW-DF2 missed our pass mark (0.2 eV and 25%, with differences under 50% off and 85% right in sign). RPBE met it. Trends between faces are barely tested. No measured case had a halogen, a precursor or a large ligand, or was on Mo or a silicide.", "In all 26 whole reactions that were checked against tabulated enthalpies (of metal halides, carbonyls and RuO₄), all four methods put the way from the gaseous precursor to the film too far uphill, by a mean 1.6 to 1.9 eV a molecule (47% to 57% of the mean size). Their spread doesn't show this error, and how it's shared among the steps is unknown.", "A random 162 steps were searched again on PET-MAD alone, about three times as hard and from another seed. In rev-vdW-DF2 its top was over 0.1 eV lower (about 14% of a typical barrier) in 24, and that much higher in 11. Only 10 of the lower ones were converged saddles that lead to the products, and those were at most 0.5 eV lower.", "As a test of the program alone, VASP made r²SCAN+rVV10 single points on the same structures for 1099 steps of smaller fragments without spin. Its barriers differed from our DFT code's by a mean 0.004 eV (0.6% of their mean size), and by at most 0.03."], "outcome": "The top is a saddle that was converged on DFT's forces, with a negative curvature along its mode. DFT relaxations from its two sides gave the structures before and after it. Those could stop at 0.05 eV/Å, so either may be a shelf and no true minimum. It's the highest point of a path of several stages, not all of which DFT followed.", "top_above_the_reactants_eV": {"rev-vdW-DF2": 0.17, "r²SCAN+rVV10": 0.22, "optB88-vdW": 0.19, "RPBE": 0.29, "range": "0.12 eV, 55% of their mean size (0.05 eV without RPBE)"}, "reaction_energy_eV": {"rev-vdW-DF2": -0.37, "r²SCAN+rVV10": -0.44, "optB88-vdW": -0.36, "RPBE": -0.64, "range": "0.28 eV, 62% of their mean size (0.08 eV without RPBE)", "signs": "agree"}, "rates": {"about": "By transition-state theory, at kT/h over the highest in free energy of the top and the two sides, with no tunnelling, diffusion or count of equivalent paths. Where two fragments meet, a constant is per site, and is to be multiplied by both coverages. The adsorbate's atoms vibrate harmonically on a rigid slab, with imaginary modes and those under 50 cm⁻¹ raised to that, which understates the entropy of what is loosely bound.", "°C": [200, 300, 400], "forward": {"rev-vdW-DF2_zero_point_change_to_the_top_eV": -0.01, "rev-vdW-DF2_prefactor_over_the_top_at_300_°C_per_s": "2.6e+12", "log10_rate_constant_per_s": {"rev-vdW-DF2": [10.7, 11.0, 11.2], "r²SCAN+rVV10": [10.1, 10.5, 10.8], "optB88-vdW": [10.4, 10.8, 11.0], "RPBE": [9.4, 9.9, 10.3], "range": [1.3, 1.1, 0.9], "range_without_RPBE": [0.6, 0.5, 0.4]}}, "backward": {"rev-vdW-DF2_zero_point_change_to_the_top_eV": 0.0, "rev-vdW-DF2_prefactor_over_the_top_at_300_°C_per_s": "2.6e+11", "log10_rate_constant_per_s": {"rev-vdW-DF2": [5.8, 6.8, 7.4], "r²SCAN+rVV10": [4.3, 5.6, 6.4], "optB88-vdW": [5.6, 6.6, 7.3], "RPBE": [1.6, 3.3, 4.5], "range": [4.2, 3.5, 2.9], "range_without_RPBE": [1.5, 1.2, 1.0]}}}, "in_rev-vdW-DF2": {"apart": {"TiCl4*": "Ti to 4 Al and 1 Ti; Cl to 1 Al (×4)", "Al*": "Al to 4 Al and 1 Ti", "AlCl*": "Al to 4 Al and 1 Ti", "TiCl3*": "Ti to 4 Al and 1 Ti; Cl to 1 Al (×3)"}, "along_the_path": {"before": {"eV_against_the_top_on_the_structures_mesh": -0.21, "parting_Ti1–Cl2_Å": 2.43, "forming_Cl2–Al6_Å": 4.46, "bonded": "Ti to 4 Al and 1 Ti; Cl to 1 Al (×4); Al to 4 Al and 1 Ti"}, "top": {"eV_against_the_top_on_the_structures_mesh": 0.0, "parting_Ti1–Cl2_Å": 2.46, "forming_Cl2–Al6_Å": 2.89, "bonded": "Ti to 4 Al and 1 Ti; Cl to 1 Al (×4); Al to 2 Al and 2 Ti"}, "after": {"eV_against_the_top_on_the_structures_mesh": -0.19, "parting_Ti1–Cl2_Å": 2.63, "forming_Cl2–Al6_Å": 2.25, "bonded": "Ti to 4 Al and 1 Ti; Cl to 1 Al (×3); Al to 4 Al and 2 Ti"}}, "at_the_top": {"bonds_to_the_slab_Å": {"Ti1–Ti(s)": [2.77], "Ti1–Al(s)": [2.93, 2.95, 2.97, 3.01], "Cl2–Al(s)": [2.49], "Cl3–Al(s)": [2.35], "Cl4–Al(s)": [2.38], "Cl5–Al(s)": [2.36], "Al6–Al(s)": [2.56, 2.57], "Al6–Ti(s)": [2.65, 2.98]}, "own_bonds_Å": {"Ti1–Cl2": 2.46, "Ti1–Cl3": 2.44, "Ti1–Cl4": 2.47, "Ti1–Cl5": 2.43}, "bader_charge_e": -2.09, "bader_charges_e": {"Ti1": 1.22, "Cl2": -0.77, "Cl3": -0.76, "Cl4": -0.78, "Cl5": -0.75, "Al6": -0.25}, "work_function_eV": {"clean": 4.29, "with_it": 4.61}, "d_band_centre_of_the_bonded_atoms_when_clean_eV": 1.13, "largest_move_of_a_slab_atom_Å": 0.24, "wavenumbers_cm-1": "48i 44 69 73 128 139 148 155 163 172 182 196 201 222 251 274 297 301", "structure_Å": "Ti1 0.00 0.00 1.62; Cl2 -1.53 1.72 2.48; Cl3 -1.73 -1.51 2.43; Cl4 1.75 1.53 2.46; Cl5 1.58 -1.67 2.40; Al6 -0.06 3.79 1.09; Ti(s) -0.01 0.03 -1.15; Al(s) 2.06 -1.42 0.11; Al(s) -2.14 -1.36 0.12; Al(s) 2.10 1.46 0.11; Al(s) -2.13 1.47 0.08; Ti(s) -0.04 5.61 -1.26; Ti(s) -0.02 2.80 -1.38; Al(s) 2.21 4.27 -0.02; Al(s) -2.31 4.26 -0.04"}}, "doubts": ["Some of these results are doubtful; see the notes after them."], "notes_on_the_results": {"doubts": ["TiCl3* has a moment, but r²SCAN+rVV10 would make the whole slab a magnet. So that method ran without spin, and its energy includes rev-vdW-DF2's change with spin, of -0.01 eV.", "TiCl3* has a moment in RPBE that differs from rev-vdW-DF2's by over 2 μB, so that energy may include the slab's own magnetism."]}, "run_times": ["a search for a fragment's poses with the learned potential PET-MAD (89 atoms): 2,151 s on 16 vCPUs (Intel Xeon).", "a search for a step's saddles with the learned potential PET-MAD (90 atoms): 803 s on 16 vCPUs (AMD EPYC).", "rev-vdW-DF2 search for a saddle and its ends in our DFT code, with the learned potential PET-MAD choosing the steps (90 atoms): 3,922 s on 16 vCPUs (Intel Xeon).", "rev-vdW-DF2 relaxation of a slab in our DFT code (84 atoms): 24 s on 16 vCPUs (AMD EPYC).", "rev-vdW-DF2 single point on a slab in our DFT code, with a search for lower electronic states, 3 runs (84 to 90 atoms): 22 to 263 s each on 16 vCPUs (AMD EPYC).", "r²SCAN+rVV10 single point on a slab in our DFT code, with a search for lower electronic states, 2 runs (84 to 90 atoms): 85 to 170 s each on 16 vCPUs (AMD EPYC).", "optB88-vdW single point on a slab in our DFT code, with a search for lower electronic states, 2 runs (84 to 90 atoms): 35 to 48 s each on 16 vCPUs (AMD EPYC).", "RPBE single point on a slab in our DFT code, with a search for lower electronic states, 2 runs (84 to 90 atoms): 26 to 32 s each on 16 vCPUs (AMD EPYC).", "searches for saddles and their ends with a learned potential, and not DFT (90 atoms): 11 s on one shared H100.", "rev-vdW-DF2 force constants of an adsorbate by finite differences in our DFT code (90 atoms): 600 s on 16 vCPUs (AMD EPYC)."]}